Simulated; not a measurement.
{"film": "amorphous In–Zn oxide (In:Zn = 1:1)", "defect": "an oxygen vacancy", "method": "Plane-wave PAW DFT in VASP 6.6.1, with the potentials In_d, Ga_d_GW, Zn, O and H, at 450 eV, in a periodic amorphous cell of about 72 metal atoms, made self-consistent at the one k-point (¼, ¼, ¼). Each run begins with a rough one in PBEsol, which in a charged cell gives a BRMIX warning, as it starts from neutral atoms. Every run is a single point at a structure that r²SCAN relaxed in our DFT code, in a cell that a learned potential had quenched. A defect's structure is a minimum from a search about one site. It needn't be the lowest there, nor its charge the stable one. The cell has one defect for about 100 O, and a uniform background cancels any charge. Its O are matched to the perfect film's by the least movement, which also names any vacant site, and a distance from the defect is from the nearest of that site and its H. r²SCAN and LAK are meta-GGAs, and HSE06 is a screened hybrid. A quadrupole coupling, as NMR sees it, is C_Q = eQV_zz/h, where V_zz is the largest principal value in size of the electric field gradient at the nucleus, with the atoms at rest and no spin. η is that tensor's asymmetry, from 0 to 1, and near 1 the sign of C_Q means little. Q is 2.85783 for ²H, −25.58 for ¹⁷O, 772 for ¹¹⁵In, 107 for ⁷¹Ga and 122 for ⁶⁷Zn, in mb (Pyykkö, Mol. Phys. 116, 1328, 2018), the last good to 8%. The cores are frozen, so their polarisation is left out. The atoms described are any H, any hydroxyl's O, the nearest metal to any H on metal and, where electrons are trapped, the nearby metal or pair of metals whose spheres gain most s electrons in r²SCAN. Beside an H, those must also match the metals that hold the electrons in our DFT code. If that leaves no O or no metal, the most changed one is added, which is that within 4 Å whose 1s level the defect moves most, up or down. In, Ga and Zn count as bonded to O within 2.65, 2.35 and 2.5 Å, and to H within 2.45, 2.2 and 2.25, and H to O within 1.3.", "film's_making": "The film is modelled by 7 cubic, periodic and stoichiometric cells of 162 atoms, with no surface and no hydrogen of their own. A learned potential cooled each from a melt, at 10 K/ps from 1,900 to 700 K, at no pressure. 5 more of this film's cells were dropped for beginning to crystallise. r²SCAN relaxed the cells to zero pressure, though a cube keeps a shear stress of about 1 GPa, and aged them: it put a vacancy (neutral, and +2) or a proton at each O, or a hydride beside each metal atom, relaxed, undid that and relaxed again, and kept any form that was over 0.04 eV lower with no O–O or metal–metal bond. A wider search can still find lower ones. A sputtered or ALD film isn't made so, and its structure may differ.", "known_errors": "Against PySCF's r²SCAN with all electrons in 11 small molecules, the gradients at In, Ga and Zn were on average 10 to 12% too small with the usual potentials, and 2 to 4% with semicore ones, which free the next s and p shells. With either they were about 4% too small at O, and 3% too large at H. In four cells of amorphous InGaZnO₄, semicore potentials raised In's by 10%, Ga's by 9% and Zn's by 4%. No value here is corrected for that. In five defects' cells with the usual potentials, a cutoff of 600 eV or four k-points moved an element's in r²SCAN by under 1% on average. No larger cell was tried, and no second code has repeated a film.", "lab_check": "Against seven measured couplings of Zn, Ga and O in crystalline oxides and hydroxides, r²SCAN's median miss was 20%, which misses our bar of 15%, LAK's 20% and HSE06's 18%. r²SCAN's were 20 to 26% too small at three Ga, 43% at the one Zn, and up to 17% too large at three O. With semicore potentials, which we tried afterwards, its median miss was 18%. We found none at In or H, or in a film.", "series": "Quadrupole couplings: oxygen vacancies in amorphous In–Zn oxide (In:Zn = 1:1)", "cell": {"name": "cell 3, site 90", "atoms_with_no_defect": "In36 Zn36 O90", "side_Å": 12.68, "film's_density_g/cm³": 6.32}, "charge": "0", "metals_about_the_vacant_site_in_the_perfect_film": "InZn3", "atoms_within_4_Å_of_the_defect_or_described_below,_by_their_numbers_in_this_cell,_xyz_in_Å": "the vacant site: 0.00 0.00 0.00; In 34: 1.35 -0.57 0.20; Zn 64: -0.98 0.67 1.22; O 113: -1.13 0.64 -1.88; Zn 69: -0.29 2.20 -0.91; Zn 66: -1.63 -1.16 -1.41; O 86: 0.06 2.35 1.08; O 104: 2.01 0.11 -2.02; O 142: -2.88 0.78 0.56; O 112: 2.82 1.13 0.52; O 101: -0.25 -2.04 -2.54; O 88: -0.31 -3.21 0.69; O 81: 2.19 -2.38 -0.73; O 130: -0.92 0.47 3.17; O 143: 1.95 -1.40 2.32; In 20: 0.32 0.22 -3.38; O 129: -2.90 -1.98 -0.25; Zn 59: 1.99 2.36 1.76; Zn 46: 1.07 0.07 3.51; O 106: 1.29 3.18 -1.53; In 32: 0.50 -3.51 -1.36; Zn 43: -3.28 1.62 -1.22; In 31: -2.22 -2.84 1.50; O 146: -2.03 3.07 -1.39; In 14: 3.09 1.96 -1.48", "about_this_form": ["In r²SCAN this form's highest filled level lies 0.3 to 0.7 eV under the conduction edge. "], "nuclei": [{"nucleus": "¹⁷O of atom 113", "is": "the most changed O within 4 Å", "neighbours_(and_how_many_O_each_metal_has)": "Zn at 1.92 Å (4 O), Zn at 2.02 Å (4 O), In at 2.13 Å (6 O), Zn at 2.45 Å (5 O)", "from_the_defect_Å": 2.28, "in_the_perfect_film": "Zn at 1.95 Å (4 O), Zn at 1.97 Å (5 O), Zn at 2.16 Å (5 O), In at 2.17 Å (6 O)", "moved_from_there_Å": 0.62, "in_the_perfect_film_in_r²SCAN": {"C_Q_MHz": -3.04, "η": 0.77}, "C_Q_MHz": {"r²SCAN": 2.69, "LAK": -2.64, "HSE06": 2.9}, "η": {"r²SCAN": 0.99, "LAK": 0.94, "HSE06": 0.9}}, {"nucleus": "¹¹⁵In of atom 34", "is": "a metal with a share of the trapped electrons", "neighbours": "O at 2.21, 2.27, 2.36 and 2.41 Å; nearest metal Zn at 2.82 Å", "from_the_defect_Å": 1.48, "in_the_perfect_film": "O at 2.14, 2.15, 2.20, 2.20, 2.30 and 2.32 Å; nearest metal Zn at 3.13 Å", "moved_from_there_Å": 0.66, "s_electrons_gained_in_r²SCAN": 0.21, "in_the_perfect_film_in_r²SCAN": {"C_Q_MHz": -102, "η": 0.87}, "C_Q_MHz": {"r²SCAN": -199, "LAK": -217, "HSE06": -215}, "η": {"r²SCAN": 0.37, "LAK": 0.34, "HSE06": 0.36}}], "other_atoms_within_4_Å": {"columns": "the atom (and its neighbours), its distance from the defect in Å, C_Q in MHz in the perfect film in r²SCAN, the same here in r²SCAN, LAK and HSE06, and η here in r²SCAN", "rows": ["Zn 64 (3 O, was 4 O) 1.70 19.1 13.7 12.7 13.0 0.18", "Zn 69 (4 O) 2.40 13.3 -15.7 -16.0 -16.1 0.77", "Zn 66 (4 O) 2.45 -16.1 29.3 29.6 29.6 0.79", "O 86 (InZn3) 2.59 2.38 -3.68 -3.51 -3.81 0.33", "O 104 (In3Zn) 2.85 3.06 1.84 1.78 2.01 0.77", "O 142 (InZn3) 3.03 -2.11 -2.42 -2.31 -2.44 0.75", "O 112 (In3Zn) 3.08 -1.18 -0.85 -0.90 -0.82 0.52", "O 101 (In3Zn) 3.27 2.22 1.94 1.86 2.03 0.72", "O 88 (In4) 3.30 -1.95 -2.00 -1.89 -2.12 0.29", "O 81 (In3Zn) 3.32 -2.78 -1.98 -1.88 -2.07 0.38", "O 130 (Zn4) 3.34 2.43 2.63 2.49 2.67 0.07", "O 143 (In3Zn) 3.34 -1.92 2.08 1.97 2.20 0.63", "In 20 (6 O) 3.40 -145 244 243 255 0.34", "O 129 (In2Zn2) 3.53 2.78 2.43 2.26 2.57 0.29", "Zn 59 (4 O) 3.55 20.2 20.5 20.9 20.8 0.82", "Zn 46 (4 O) 3.67 -15.0 -15.1 -15.4 -15.5 0.44", "O 106 (In2Zn2) 3.76 3.57 3.36 3.14 3.55 0.64", "In 32 (5 O) 3.80 -118 -138 -137 -144 0.30", "Zn 43 (5 O) 3.86 -17.1 21.0 21.5 21.6 0.83", "In 31 (5 O) 3.91 286 261 261 276 0.52", "O 146 (Zn4) 3.94 1.63 2.15 2.07 2.20 0.34", "In 14 (6 O) 3.95 122 109 106 116 0.82"]}, "run_times": ["r²SCAN ground state, with core levels and field gradients, in VASP, 2 runs (161 to 162 atoms): 647 to 693 s each on 16 vCPUs (AMD EPYC, Intel Xeon).", "LAK ground state, with core levels and field gradients, in VASP (161 atoms): 778 s on 16 vCPUs (Intel Xeon).", "HSE06 ground state, with core levels and field gradients, in VASP (161 atoms): 3,423 s on 16 vCPUs (AMD EPYC)."]}